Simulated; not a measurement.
{"formula": "Ac4O2S3F2", "space_group": "P-3m1", "property": "lattice thermal conductivity", "of": {"temperature_K": 600}, "method": {"name": "the phonons' Boltzmann equation with three-phonon, four-phonon and isotope scattering, and wave-like tunnelling between branches, on forces from r²SCAN", "program": "The DFT code, phono3py 4.13 and FourPhonon 1.3, with our own scripts for the force constants", "known_error": "In our test of r²SCAN near 300 K on 7 crystals with such strongly damped phonons, it was typically a factor of 1.4 from the measured value, and mostly too low."}, "notes": ["The crystal is taken as perfectly ordered, and any mixing of its elements on one kind of site, as in a solid solution, would usually lower the conductivity, and greatly if their masses differ widely.", "The conductivity is a mean over directions, for the perfect lattice as it is at 0 K, whether or not that survives to this temperature.", "The force constants were fitted to the forces in 92 randomly displaced supercells, with Born charges found by perturbation theory with r²SCAN.", "The strongest bonds set the cubic forces' share, which says little of a loosely held atom.", "The carriers' medians are weighted by the heat that each mode carries, and that of the free path needn't be the product of the other two. These medians follow whichever modes still carry the heat, so more scattering can raise them.", "Branches are counted from the lowest at each wavevector.", "The phonons' mesh has 675 wavevectors, and a listed mode's share of the heat is that of all its equivalent wavevectors together. The modes nearest Γ also stand for the longer waves that the mesh misses, so their shares, and those of the lowest frequencies, depend on the mesh.", "Tunnelling between branches is in the conductivity, and is left out of the shares of the heat and of the medians.", "An element's sites are numbered in the order in which the structure lists them.", "Ac is taken as one isotope, and the defects that radioactive decay leaves in a real crystal, which lower its conductivity, are left out.", "Wavevectors q are in the reciprocal axes of the conventional cell.", "The vibrations are calculated without spin–orbit coupling, which can shift them with such heavy atoms.", "The remaining notes are on the crystal's structure and ground state.", "The gap in r²SCAN is typically 20 to 30% too narrow, by our tests.", "With spin–orbit coupling a gap in r²SCAN is usually too narrow, so it needn't be nearer the real one than the gap without."], "caution": "Some of these results are doubtful; see the notes after them.", "structure": {"cell": {"a": 4.284, "c": 15.135}, "sites": [["Ac", "2d", "1/3", "2/3", 0.1329], ["Ac", "2d", "1/3", "2/3", 0.6034], ["O", "2d", "1/3", "2/3", 0.4403], ["S", "1a", 0, 0, 0], ["S", "2c", 0, 0, 0.266], ["F", "2d", "1/3", "2/3", 0.8665]], "relaxed_in": "r²SCAN", "starting_structure": "a calculated one from the Alexandria database"}, "values": {"conductivity_W_per_m_K": 2.1, "conductivity_by_axis_W_per_m_K": {"a": 2.5, "b": 2.5, "c": 1.4}, "isotopically_pure_conductivity_W_per_m_K": 2.1, "conductivity_in_100_nm_grains_W_per_m_K": 1.7, "conductivity_by_axis_within_one_100_nm_grain_W_per_m_K": {"a": 2.1, "b": 2.1, "c": 0.91}, "frequency_below_which_heat_is_carried_in_100_nm_grains_cm-1": {"50%": 64, "90%": 129}, "percent_of_heat_by_the_lowest_three_branches_in_100_nm_grains": 43, "lattice_thermal_diffusivity_mm2_per_s": 1.2, "isochoric_heat_capacity_MJ_per_m3_K": 1.85, "heat_carriers": {"median_free_path_nm": 11, "median_speed_km_per_s": 2.2, "median_lifetime_ps": 5.7, "percent_of_heat_capacity_that_carries_half_the_heat": 1.7}, "frequency_below_which_heat_is_carried_cm-1": {"50%": 53, "90%": 113}, "percent_of_heat_by_frequency_cm-1": {"0 to 20": 6, "20 to 40": 31, "40 to 60": 19, "60 to 80": 18, "80 to 100": 12, "100 to 120": 6, "120 to 140": 2, "140 to 160": 2, "over 160": 4}, "percent_of_heat_by_branch": {"1": 20, "2": 14, "3": 19, "4": 6, "5": 8, "6": 6, "7 to 33": 27}, "modes_that_carry_the_most_heat": [{"branch": 3, "at": "q = (1/15, 0, 0)", "equivalent_wavevectors": 6, "frequency_cm-1": 28, "speed_km_per_s": 4.5, "lifetime_ps": 29, "percent_of_heat": 7.2}, {"branch": 3, "at": "q = (0, 0, 1/3)", "equivalent_wavevectors": 2, "frequency_cm-1": 30, "speed_km_per_s": 3.9, "lifetime_ps": 47, "percent_of_heat": 4.5}, {"branch": 1, "at": "q = (1/15, 0, 0)", "equivalent_wavevectors": 6, "frequency_cm-1": 14, "speed_km_per_s": 2.4, "lifetime_ps": 52, "percent_of_heat": 3.7}, {"branch": 1, "at": "q = (0, 1/15, 1/3)", "equivalent_wavevectors": 6, "frequency_cm-1": 23, "speed_km_per_s": 2.3, "lifetime_ps": 47, "percent_of_heat": 3.4}, {"branch": 1, "at": "q = (1/15, 0, 1/3)", "equivalent_wavevectors": 6, "frequency_cm-1": 23, "speed_km_per_s": 2.3, "lifetime_ps": 46, "percent_of_heat": 3.3}, {"branch": 1, "at": "q = (1/15, 1/15, 1/3)", "equivalent_wavevectors": 12, "frequency_cm-1": 30, "speed_km_per_s": 2.2, "lifetime_ps": 16, "percent_of_heat": 1.6}, {"branch": 5, "at": "q = (1/15, 1/15, 1/3)", "equivalent_wavevectors": 12, "frequency_cm-1": 56, "speed_km_per_s": 3.4, "lifetime_ps": 6.1, "percent_of_heat": 1.4}, {"branch": 1, "at": "q = (1/15, 1/15, 0)", "equivalent_wavevectors": 6, "frequency_cm-1": 25, "speed_km_per_s": 2.4, "lifetime_ps": 23, "percent_of_heat": 1.4}], "heat_capacity_weighted_anharmonic_linewidth_percent_of_frequency": 4.5, "cubic_forces_at_classical_thermal_displacements_percent_of_harmonic": 21, "four_phonon_percent_of_heat_carrying_phonons_scattering": 9, "tunnelling_percent_of_conductivity": 9}, "ground_state": {"method": "r²SCAN", "program": "dft", "energy_above_hull_meV_per_atom": 11, "magnetic_order": "none"}, "notes_on_the_results": {"notes": ["The conductivity would be 10% higher without four-phonon scattering, and 1% lower in the relaxation-time approximation.", "Our own correction for the longest sound waves, which phono3py's mesh samples poorly, gives 11% of the conductivity.", "The grains' walls are taken to scatter every phonon. The conductivity in grains includes 0.20 W/(m K) of tunnelling, which was calculated again with the walls' scattering added to the modes' widths. The values by axis within one grain include tunnelling.", "Tunnelling isn't calculated again for the mean values without four-phonon scattering and with one isotope of each element, but is held at 0.20 W/(m K).", "By the fitted force constants, the lowest optical mode at Γ is 47 cm⁻¹, moving the atoms mostly perpendicular to c, with 92% of its kinetic energy on Ac (49% on Ac2 and 43% on Ac1); and the lowest mode of the waves that double the cell, at A, is 26 cm⁻¹, moving the atoms mostly perpendicular to c, with 89% of its kinetic energy on Ac (76% on Ac2 and 13% on Ac1). Under 40 cm⁻¹ the fit can be off by tens of cm⁻¹, and can hide a weak instability. A mode can be low because its atoms are heavy, so these shares needn't show which atom is held most loosely.", "At 600 K its phonons are strongly damped. Heat then also shifts their frequencies, which is left out, and can change the value by a third or more.", "A separate calculation of its harmonic spectrum, by frozen waves, found no imaginary mode at its own wavevectors."]}, "run_times": {"this_property": ["Drawing of randomly displaced supercells: 1 s on 4 vCPUs (AMD EPYC).", "r²SCAN single point, 78 runs: from 35 s (33 atoms, 4 k-points) to 3.5 min (55 atoms, 3 k-points) on 4 vCPUs (Intel Xeon), summing to 2.5 h.", "r²SCAN single point, 18 runs: from 15 s (55 atoms, 4 k-points) to 2.8 min (33 atoms, 16 k-points) on 16 vCPUs, summing to 14 min.", "r²SCAN DFPT permittivity and Born charges with their ground state (11 atoms, 54 k-points, 80-point k-mesh for the field's response in a reduced basis): 52 s on 16 vCPUs (AMD EPYC).", "phono3py and FourPhonon, phonon Boltzmann transport with three-phonon scattering and randomly sampled four-phonon processes, after a fit of force constants to given forces (11 atoms, 675 three-phonon q-points): 2.2 min on 16 vCPUs (AMD EPYC).", "Together these used 15 vCPU-hours."]}}